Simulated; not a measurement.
{"formula": "Sr3LaCo2O8", "space_group": "Cm", "property": "altermagnetism and spin splitting", "method": {"name": "r²SCAN+U (U = 2.3 eV on Co)", "program": "dft", "known_error": "Its classing of a given order agreed with a second analysis for all 137 antiferromagnets in our tests, so it is as sure as the calculated order and structure."}, "notes": ["These values belong to the calculated collinear order, which may well not be the real one, and another order would have others.", "The remaining notes are on the crystal's structure and ground state.", "The crystal's structure is within 0.1 Å of space group Amm2.", "In our tests on oxides, the gap in r²SCAN with a U missed measured ones by 0.5 eV on average, and was about as often too wide as too narrow.", "r²SCAN+U can choose the wrong magnetic order, or give one to a crystal that really has none.", "With a U, an order of the d orbitals can distort a crystal far more than it really does."], "values": {"is_altermagnet": false, "largest_spin_moment_within_a_sphere_μB": 2.84}, "structure": {"cell": {"a": 12.52, "b": 5.41, "c": 5.368, "beta": 90.03}, "sites": [["Sr", "2a", 0, 0, 0], ["Sr", "2a", 0.2135, 0, 0.4996], ["Sr", "2a", 0.4974, 0, 0.4985], ["La", "2a", 0.7159, 0, 0.9978], ["Co", "2a", 0.3586, 0, 0.9995], ["Co", "2a", 0.8585, 0, 0.4996], ["O", "2a", 0.0116, 0, 0.4974], ["O", "2a", 0.1946, 0, 0.9984], ["O", "2a", 0.5277, 0, 0], ["O", "2a", 0.6997, 0, 0.5016], ["O", "4b", 0.3541, 0.256, 0.2484], ["O", "4b", 0.3556, 0.2558, 0.7499]], "relaxed_in": "r²SCAN+U (U = 2.3 eV on Co)", "starting_structure": "a calculated one from the Materials Project"}, "ground_state": {"method": "r²SCAN+U", "program": "dft", "energy_above_hull_meV_per_atom": 0, "magnetic_order": "antiferromagnetic", "kind_of_order_is_decided_in_this_method": false}, "notes_on_the_results": {"notes": ["In the calculated order, spins are parallel out to 5.41 Å, and opposed in all of the Co1–Co2 pairs at 6.81 Å and in all of the Co1–Co1 pairs at 6.82 Å. An element's sites are numbered as they come in the structure. The real crystal's pattern can be another.", "It isn't an altermagnet, since a translation takes one spin's atoms to the other's, which makes the two spins' bands the same at every k-point. None of the orders that were searched is one.", "The remaining notes are on the crystal's structure and ground state.", "The crystal's relaxation began in space group Amm2 with 14 atoms in the primitive cell, and didn't keep that symmetry."]}}